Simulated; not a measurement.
{"material": "TiSi on InAs(001)", "family": "semiconductors under one contact", "design": {"semiconductor": "InAs", "face": "(001)", "contact": "TiSi"}, "name": "TiSi on InAs(001)", "semiconductor": "InAs", "semiconductor_face": "(001)", "contact": "TiSi", "contact_structure": "FeB type", "contact_space_group": "Pnma", "spin": "none, so any magnetic order is left out", "terminating_element": null, "segregated_element": null, "method": "Periodic cells of alternating semiconductor and contact, each with two interfaces and its own orientation of the contact, which takes the strain. The learned potential PET-MAD chose each cell's endings and arrangement. Our DFT code then relaxed all but the semiconductor's middle in r²SCAN (PAW, 480 eV). A barrier joins r²SCAN's Fermi level to the bulk's HSE06 band edges through the electrostatic potential in that middle, with spin–orbit coupling in the valence edge. It and the interface energy are means of the cell's two interfaces. The interface energy is against the bulk semiconductor and the strained contact, whose strain energy is the learned potential's, at the chemical potentials given, which are in the middle of any range that is left free, and against the pure element for any added atoms. That with no reservoir has each cell at the potentials that favour it least, of those that the two crystals allow. A relaxation has settled once its forces are under 0.12 eV/Å and the next step promises under 0.03 eV, or once they are under 0.35 eV/Å and two steps have gained under 0.03 eV.", "check_against_measurements": {"summary": "The calculated electron barriers were compared with 84 published values, for cleanly laid metals and a few silicides on 16 semiconductors, and their difference between two semiconductors under one contact was 0.42 eV off (root mean square), or 0.38 eV without two partly finished cases. Diamond, SiC, GaN and ZnO were then set aside, as their barriers had been 0.6 to 1.2 eV off in separate checks of changing the contact, and on the other eleven it was 0.30 eV off, against 0.58 eV for predicting none, with barriers that were 0.16 eV too low on average, and nearly 0.4 eV on ZnS, ZnTe and CdTe. The difference between two contacts on one III–V crystal was worse than predicting none, and so was that between two nitrides or other such compounds on Si or Ge. On Ge, counting a later comparison, six of the seven contacts that were calculated under 0.35 eV measure 0.49 to 0.60. The ordered alloys, InAs, GaSb, AlSb, AlP, BP, BAs, BeTe, CdSe, the polar faces of CdS, compound contacts on any of these but Si and Ge, hole barriers, interface energies and the effect of changing the face are unchecked.", "properties": {"electron barrier": {"bar": "missed, with an error in a change of 0.42 eV, against a bar of 0.40 and 1.50 for predicting no change, once two partly finished cases are counted", "least_change_taken_as_resolved": "0.45 eV"}}, "failed": {"a barrier's change between two contacts on one III–V crystal": "an error in a change of 0.22 eV, against a bar of 0.40 and 0.17 for predicting no change", "a barrier's change between two nitrides or other such compounds on Si or Ge": "an error in a change of 0.36 eV, against a bar of 0.40 and 0.26 for predicting no change"}}, "notes": ["arsenic's chemical potential is against its layers as r²SCAN relaxed them, which lie much further apart than in grey arsenic", "every interface is clean and at 0 K; the search lets the outer 3 to 4 Å of each crystal mix, which for a reactive metal can take up most or all of the contact, as that may be only 11 Å thick", "the search is short and can miss the lowest arrangement, and the barriers have no image lowering or band bending", "the k-mesh is shifted to leave out the zone's centre, so states at a band's very edge aren't sampled; a negative barrier means that the Fermi level lies in the band, and its size is rough", "VASP supplied the band edges' small steps from the k-mesh to the true extrema, and the spin–orbit shift"], "caution": "Some of these results are doubtful; see the notes after them.", "electron_barrier_eV": -0.3, "hole_barrier_eV": 0.55, "hse06_band_gap_eV": 0.25, "interface_energy_J_per_m2": 0.77, "interface_energy_with_no_reservoir_J_per_m2": 1.63, "values_are": "means over the cells", "cells_without_a_result": 0, "barrier_standard_error_eV": 0.08, "barrier_standard_error_is": "from the 0.14 eV by which such a contact's cells usually scatter", "chemical_potentials_against_the_elements_eV": {"In": -0.39, "As": -0.39, "Ti": -0.8, "Si": -0.8}, "cells": [{"contact_face": "(100)", "contact_strains_percent": [4.3, -1.4], "area_angstrom2": 111.9, "formula": "As58In48Si48Ti60", "electron_barrier_eV": -0.28, "hole_barrier_eV": 0.53, "interface_energy_J_per_m2": 0.64, "rough_electron_barriers_at_the_semiconductors_upper_and_lower_faces_from_the_field_in_its_middle_eV": [-0.41, -0.15], "k_mesh": [4, 2, 1], "largest_force_eV_per_angstrom": 0.094, "relaxation_settled": true, "thickest_mixed_layer_angstrom": 0.0, "contact_atoms": 108, "contact_atoms_over_3.6_angstrom_from_the_semiconductors": 69, "structure_from_the_learned_potential": {"lattice_angstrom": [[4.319, 4.319, 0.0], [-12.957, 12.957, 0.0], [-4.031, 1.103, 41.144]], "species": ["Ti", "Ti", "Ti", "Ti", "Ti", "Ti", "Si", "Si", "Si", "Si", "Si", "Si", "Si", "Si", "Si", "Si", "Si", "Si", "Ti", "Ti", "Ti", "Ti", "Ti", "Ti", "Ti", "Ti", "Ti", "Ti", "Ti", "Ti", "As", "As", "As", "As", "As", "As", "As", "In", "As", "In", "In", "In", "In", "In", "As", "As", "As", "As", "As", "As", "In", "In", "In", "In", "In", "In", "As", "As", "As", "As", "As", "As", "In", "In", "In", "In", "In", "In", "As", "As", "As", "As", "As", "As", "In", "In", "In", "In", "In", "In", "As", "As", "As", "As", "As", "As", "In", "In", "In", "In", "In", "In", "As", "As", "As", "As", "As", "As", "In", "In", "In", "In", "In", "In", "As", "As", "As", "As", "As", "As", "In", "In", "In", "In", "In", "In", "As", "As", "As", "As", "As", "As", "In", "In", "In", "In", "In", "In", "As", "As", "As", "As", "As", "As", "As", "As", "Ti", "Ti", "Ti", "Ti", "Ti", "Ti", "Ti", "Ti", "Ti", "Ti", "Ti", "Ti", "Si", "Si", "Si", "Si", "Si", "Si", "Si", "Si", "Si", "Si", "Si", "Si", "Ti", "Ti", "Ti", "Ti", "Ti", "Ti", "Ti", "Ti", "Ti", "Ti", "Ti", "Ti", "Si", "Si", "Si", "Si", "Si", "Si", "Si", "Si", "Si", "Si", "Si", "Si", "Ti", "Ti", "Ti", "Ti", "Ti", "Ti", "Ti", "Ti", "Ti", "Ti", "Ti", "Ti", "Si", "Si", "Si", "Si", "Si", "Si", "Si", "Si", "Si", "Si", "Si", "Si", "Ti", "Ti", "Ti", "Ti", "Ti", "Ti"], "cartesian_positions_angstrom": [[-10.262, 13.824, -17.465], [-0.923, 1.595, -17.455], [-7.421, 8.01, -17.391], [-3.772, 7.278, -17.382], [-0.189, 6.607, -17.392], [-6.66, 13.067, -17.393], [3.065, 3.447, -16.676], [-3.413, 9.864, -16.553], [-0.534, 4.177, -16.558], [-10.532, 11.382, -16.566], [-4.102, 4.829, -16.521], [-7.024, 10.644, -16.474], [-5.441, 8.794, -15.991], [-8.281, 14.637, -16.015], [1.051, 2.416, -15.995], [-9.04, 9.525, -15.923], [-2.503, 3.075, -15.893], [-1.816, 8.079, -15.839], [-12.247, 12.965, -15.361], [1.465, 4.984, -15.228], [-5.722, 6.36, -15.191], [-5.022, 11.38, -15.146], [-2.149, 5.671, -15.051], [-8.551, 12.185, -14.952], [-10.042, 15.122, -14.278], [-3.732, 8.496, -14.181], [-7.171, 9.192, -14.159], [0.086, 7.779, -14.153], [-6.502, 14.567, -14.138], [-0.622, 2.771, -14.113], [3.306, 4.593, -13.536], [-10.626, 12.729, -13.525], [-3.179, 11.044, -13.393], [-0.251, 5.317, -13.281], [-4.097, 5.956, -13.166], [-8.722, 10.349, -12.616], [-8.466, 14.229, -12.525], [-6.559, 12.055, -12.476], [-5.228, 9.668, -12.404], [1.468, 2.486, -11.736], [-2.156, 2.246, -11.678], [-2.013, 6.355, -11.462], [-6.094, 6.426, -11.161], [-10.758, 10.926, -10.899], [-6.339, 8.749, -10.04], [2.061, 4.451, -10.004], [-2.098, 8.494, -9.926], [-10.903, 13.297, -9.922], [-2.181, 4.267, -9.893], [-6.446, 12.813, -9.883], [-8.53, 8.564, -8.463], [-8.694, 12.97, -8.418], [4.223, 4.342, -8.416], [-4.32, 8.61, -8.381], [-0.006, 4.341, -8.38], [-4.288, 4.292, -8.33], [-8.642, 10.762, -6.93], [-8.642, 15.133, -6.894], [-4.317, 6.466, -6.861], [-4.291, 10.768, -6.873], [-0.014, 2.173, -6.874], [-0.002, 6.466, -6.837], [-2.16, 10.797, -5.344], [-6.478, 10.797, -5.344], [2.16, 6.478, -5.344], [-2.16, 6.478, -5.344], [-10.797, 10.797, -5.344], [2.16, 2.16, -5.344], [-6.478, 8.638, -3.818], [-6.478, 12.957, -3.818], [-2.16, 4.319, -3.818], [-2.16, 8.638, -3.818], [-10.797, 12.957, -3.818], [2.16, 4.319, -3.818], [0.0, 8.638, -2.29], [-4.319, 8.638, -2.29], [-8.638, 17.276, -2.29], [0.0, 4.319, -2.29], [-4.319, 12.957, -2.29], [-8.638, 12.957, -2.29], [-4.319, 6.478, -0.764], [-4.319, 10.797, -0.764], [0.0, 2.16, -0.764], [0.0, 6.478, -0.764], [-8.638, 10.797, -0.764], [-8.638, 15.116, -0.764], [2.16, 6.478, 0.764], [-2.16, 6.478, 0.764], [-10.797, 10.797, 0.764], [2.16, 2.16, 0.764], [-2.16, 10.797, 0.764], [-6.478, 10.797, 0.764], [-2.16, 4.319, 2.29], [-2.16, 8.638, 2.29], [-10.797, 12.957, 2.29], [2.16, 4.319, 2.29], [-6.478, 8.638, 2.29], [-6.478, 12.957, 2.29], [-8.638, 17.276, 3.818], [0.0, 4.319, 3.818], [-4.319, 12.957, 3.818], [-8.638, 12.957, 3.818], [0.0, 8.638, 3.818], [-4.319, 8.638, 3.818], [0.0, 2.16, 5.344], [0.0, 6.478, 5.344], [-8.638, 10.797, 5.344], [-8.638, 15.116, 5.344], [-4.319, 6.478, 5.344], [-4.319, 10.797, 5.344], [-10.807, 10.847, 6.899], [2.165, 2.13, 6.904], [-2.171, 10.885, 6.813], [-6.497, 10.862, 6.851], [2.176, 6.424, 6.858], [-2.147, 6.396, 6.814], [-2.14, 8.64, 8.161], [-6.579, 8.705, 8.409], [-2.062, 4.264, 8.418], [-6.592, 12.965, 8.458], [2.256, 4.322, 8.472], [-10.796, 12.962, 8.509], [-4.27, 8.583, 9.659], [-4.351, 4.379, 9.715], [-4.436, 12.887, 9.955], [0.1, 4.39, 9.979], [0.043, 0.117, 10.142], [-8.682, 12.8, 10.148], [-4.353, 6.507, 11.23], [-3.669, 10.584, 11.39], [-0.755, 6.685, 11.444], [-8.692, 15.087, 12.13], [0.587, 2.797, 12.17], [-9.331, 10.081, 12.176], [-2.761, 3.451, 12.172], [-5.954, 9.444, 12.21], [-9.023, 12.584, 12.983], [-6.149, 6.993, 12.975], [0.256, 0.287, 12.996], [-2.636, 5.888, 13.006], [-5.378, 11.899, 13.03], [0.895, 5.281, 13.044], [-10.502, 15.406, 13.926], [-6.884, 14.722, 13.928], [-0.369, 8.098, 13.959], [-4.034, 9.049, 13.968], [-1.14, 3.113, 14.062], [-7.605, 9.752, 14.074], [-10.882, 12.813, 14.704], [2.762, 4.856, 14.742], [-7.265, 12.158, 14.745], [-4.446, 6.302, 14.765], [-3.671, 11.456, 14.813], [-0.851, 5.547, 14.839], [-2.413, 7.418, 15.282], [-8.866, 13.905, 15.368], [0.491, 1.604, 15.389], [-5.951, 8.183, 15.408], [-5.266, 13.216, 15.421], [1.171, 6.633, 15.422], [-2.087, 9.854, 16.205], [-8.532, 16.33, 16.224], [-9.245, 11.334, 16.23], [-2.836, 4.784, 16.236], [-5.646, 10.627, 16.255], [0.813, 4.053, 16.248], [-10.693, 14.165, 17.202], [-7.11, 13.466, 17.214], [-1.348, 1.918, 17.211], [-4.209, 7.696, 17.197], [-0.675, 6.976, 17.199], [-7.813, 8.433, 17.229], [-11.02, 11.735, 18.052], [-7.425, 11.029, 18.068], [2.655, 3.803, 18.052], [-4.574, 5.259, 18.053], [-0.967, 4.521, 18.053], [-3.825, 10.307, 18.065], [0.63, 2.719, 18.642], [-8.726, 14.969, 18.646], [-2.994, 3.438, 18.632], [-5.847, 9.222, 18.65], [-2.27, 8.491, 18.645], [-9.45, 9.94, 18.651], [-12.645, 13.234, 19.493], [-9.053, 12.525, 19.507], [1.014, 5.31, 19.486], [-6.186, 6.775, 19.5], [-2.598, 6.041, 19.485], [-5.459, 11.811, 19.513], [-10.487, 15.399, 20.468], [-6.894, 14.678, 20.479], [-1.14, 3.161, 20.452], [-4.028, 8.932, 20.472], [-0.438, 8.208, 20.456], [-7.62, 9.642, 20.479], [-10.885, 12.803, 21.322], [-7.293, 12.078, 21.348], [2.804, 4.893, 21.303], [-4.432, 6.339, 21.316], [-0.823, 5.614, 21.306], [-3.697, 11.369, 21.339], [0.507, 1.652, 21.9], [-8.868, 13.892, 21.914], [1.204, 6.7, 21.874], [-5.991, 8.138, 21.927], [-2.41, 7.425, 21.895], [-5.268, 13.167, 21.935], [-8.516, 16.329, 22.769], [-9.286, 11.3, 22.784], [0.844, 4.099, 22.718], [-2.073, 9.856, 22.768], [-2.821, 4.833, 22.719], [-5.658, 10.562, 22.793]]}, "structure_relaxed_in_r2scan": {"lattice_angstrom": [[4.319, 4.319, 0.0], [-12.957, 12.957, 0.0], [-4.035, 1.108, 41.089]], "species": ["Ti", "Ti", "Ti", "Ti", "Ti", "Ti", "Si", "Si", "Si", "Si", "Si", "Si", "Si", "Si", "Si", "Si", "Si", "Si", "Ti", "Ti", "Ti", "Ti", "Ti", "Ti", "Ti", "Ti", "Ti", "Ti", "Ti", "Ti", "As", "As", "As", "As", "As", "As", "As", "In", "As", "In", "In", "In", "In", "In", "As", "As", "As", "As", "As", "As", "In", "In", "In", "In", "In", "In", "As", "As", "As", "As", "As", "As", "In", "In", "In", "In", "In", "In", "As", "As", "As", "As", "As", "As", "In", "In", "In", "In", "In", "In", "As", "As", "As", "As", "As", "As", "In", "In", "In", "In", "In", "In", "As", "As", "As", "As", "As", "As", "In", "In", "In", "In", "In", "In", "As", "As", "As", "As", "As", "As", "In", "In", "In", "In", "In", "In", "As", "As", "As", "As", "As", "As", "In", "In", "In", "In", "In", "In", "As", "As", "As", "As", "As", "As", "As", "As", "Ti", "Ti", "Ti", "Ti", "Ti", "Ti", "Ti", "Ti", "Ti", "Ti", "Ti", "Ti", "Si", "Si", "Si", "Si", "Si", "Si", "Si", "Si", "Si", "Si", "Si", "Si", "Ti", "Ti", "Ti", "Ti", "Ti", "Ti", "Ti", "Ti", "Ti", "Ti", "Ti", "Ti", "Si", "Si", "Si", "Si", "Si", "Si", "Si", "Si", "Si", "Si", "Si", "Si", "Ti", "Ti", "Ti", "Ti", "Ti", "Ti", "Ti", "Ti", "Ti", "Ti", "Ti", "Ti", "Si", "Si", "Si", "Si", "Si", "Si", "Si", "Si", "Si", "Si", "Si", "Si", "Ti", "Ti", "Ti", "Ti", "Ti", "Ti"], "cartesian_positions_angstrom": [[-10.283, 13.816, -17.436], [-0.919, 1.584, -17.442], [-7.417, 7.985, -17.388], [-3.765, 7.255, -17.382], [-0.183, 6.598, -17.39], [-6.676, 13.062, -17.373], [3.062, 3.436, -16.689], [-3.401, 9.841, -16.588], [-0.525, 4.178, -16.582], [-10.543, 11.374, -16.595], [-4.102, 4.817, -16.554], [-7.018, 10.624, -16.511], [-5.445, 8.793, -16.046], [-8.278, 14.647, -16.026], [1.042, 2.423, -15.991], [-9.039, 9.513, -15.962], [-2.494, 3.068, -15.932], [-1.806, 8.078, -15.857], [-12.246, 12.97, -15.368], [1.488, 4.985, -15.224], [-5.707, 6.374, -15.241], [-4.994, 11.368, -15.192], [-2.154, 5.666, -15.112], [-8.582, 12.144, -14.993], [-10.051, 15.125, -14.291], [-3.759, 8.498, -14.216], [-7.18, 9.176, -14.205], [0.132, 7.799, -14.153], [-6.445, 14.576, -14.144], [-0.663, 2.786, -14.124], [3.334, 4.602, -13.489], [-10.675, 12.687, -13.48], [-3.132, 11.034, -13.416], [-0.288, 5.356, -13.298], [-4.071, 5.985, -13.167], [-8.666, 10.316, -12.58], [-8.495, 14.11, -12.598], [-6.518, 12.074, -12.498], [-5.2, 9.745, -12.508], [1.448, 2.546, -11.77], [-2.207, 2.308, -11.715], [-2.016, 6.32, -11.414], [-6.091, 6.484, -11.137], [-10.716, 10.93, -10.92], [-6.394, 8.796, -9.988], [2.069, 4.481, -10.006], [-2.103, 8.514, -9.922], [-10.89, 13.305, -9.916], [-2.172, 4.257, -9.827], [-6.451, 12.83, -9.878], [-8.533, 8.542, -8.432], [-8.702, 12.955, -8.409], [4.234, 4.334, -8.43], [-4.344, 8.607, -8.394], [0.024, 4.339, -8.371], [-4.308, 4.293, -8.324], [-8.645, 10.754, -6.904], [-8.643, 15.128, -6.884], [-4.316, 6.47, -6.848], [-4.298, 10.754, -6.849], [-0.012, 2.162, -6.861], [-0.003, 6.466, -6.822], [-2.16, 10.797, -5.344], [-6.478, 10.797, -5.344], [2.16, 6.478, -5.344], [-2.16, 6.478, -5.344], [-10.797, 10.797, -5.344], [2.16, 2.16, -5.344], [-6.478, 8.638, -3.818], [-6.478, 12.957, -3.818], [-2.16, 4.319, -3.818], [-2.16, 8.638, -3.818], [-10.797, 12.957, -3.818], [2.16, 4.319, -3.818], [0.0, 8.638, -2.29], [-4.319, 8.638, -2.29], [-8.638, 17.276, -2.29], [0.0, 4.319, -2.29], [-4.319, 12.957, -2.29], [-8.638, 12.957, -2.29], [-4.319, 6.478, -0.764], [-4.319, 10.797, -0.764], [0.0, 2.16, -0.764], [0.0, 6.478, -0.764], [-8.638, 10.797, -0.764], [-8.638, 15.116, -0.764], [2.16, 6.478, 0.764], [-2.16, 6.478, 0.764], [-10.797, 10.797, 0.764], [2.16, 2.16, 0.764], [-2.16, 10.797, 0.764], [-6.478, 10.797, 0.764], [-2.16, 4.319, 2.29], [-2.16, 8.638, 2.29], [-10.797, 12.957, 2.29], [2.16, 4.319, 2.29], [-6.478, 8.638, 2.29], [-6.478, 12.957, 2.29], [-8.638, 17.276, 3.818], [0.0, 4.319, 3.818], [-4.319, 12.957, 3.818], [-8.638, 12.957, 3.818], [0.0, 8.638, 3.818], [-4.319, 8.638, 3.818], [0.0, 2.16, 5.344], [0.0, 6.478, 5.344], [-8.638, 10.797, 5.344], [-8.638, 15.116, 5.344], [-4.319, 6.478, 5.344], [-4.319, 10.797, 5.344], [-10.8, 10.842, 6.918], [2.16, 2.117, 6.922], [-2.172, 10.897, 6.822], [-6.499, 10.867, 6.869], [2.177, 6.404, 6.87], [-2.149, 6.362, 6.819], [-2.138, 8.628, 8.131], [-6.575, 8.701, 8.424], [-2.086, 4.245, 8.426], [-6.558, 12.968, 8.476], [2.229, 4.306, 8.484], [-10.792, 12.954, 8.528], [-4.242, 8.538, 9.644], [-4.387, 4.372, 9.726], [-4.407, 12.886, 10.028], [0.062, 4.375, 10.024], [0.018, 0.087, 10.176], [-8.642, 12.816, 10.188], [-4.372, 6.489, 11.227], [-3.733, 10.485, 11.465], [-0.715, 6.704, 11.482], [-8.678, 15.091, 12.12], [0.621, 2.828, 12.199], [-9.349, 10.059, 12.201], [-2.683, 3.47, 12.199], [-5.998, 9.429, 12.224], [-9.047, 12.57, 12.987], [-6.164, 7.022, 12.994], [0.277, 0.327, 12.999], [-2.621, 5.869, 12.997], [-5.408, 11.919, 13.073], [0.917, 5.298, 13.07], [-10.464, 15.407, 13.977], [-6.896, 14.722, 13.974], [-0.313, 8.105, 14.019], [-4.064, 9.068, 14.034], [-1.103, 3.132, 14.12], [-7.612, 9.757, 14.127], [-10.887, 12.81, 14.738], [2.778, 4.872, 14.776], [-7.29, 12.159, 14.785], [-4.442, 6.326, 14.774], [-3.679, 11.466, 14.851], [-0.841, 5.574, 14.862], [-2.404, 7.42, 15.308], [-8.875, 13.896, 15.414], [0.513, 1.608, 15.426], [-5.962, 8.164, 15.459], [-5.283, 13.196, 15.465], [1.201, 6.628, 15.462], [-2.091, 9.852, 16.203], [-8.532, 16.324, 16.235], [-9.261, 11.315, 16.242], [-2.837, 4.795, 16.218], [-5.673, 10.615, 16.253], [0.824, 4.061, 16.255], [-10.694, 14.165, 17.246], [-7.122, 13.463, 17.261], [-1.338, 1.909, 17.252], [-4.204, 7.681, 17.227], [-0.676, 6.963, 17.228], [-7.819, 8.428, 17.268], [-11.024, 11.728, 18.064], [-7.432, 11.018, 18.074], [2.657, 3.797, 18.062], [-4.57, 5.248, 18.045], [-0.967, 4.512, 18.046], [-3.827, 10.297, 18.059], [0.632, 2.73, 18.648], [-8.724, 14.976, 18.658], [-2.991, 3.444, 18.623], [-5.842, 9.221, 18.647], [-2.262, 8.5, 18.64], [-9.452, 9.941, 18.656], [-12.642, 13.25, 19.46], [-9.047, 12.535, 19.47], [1.016, 5.322, 19.446], [-6.175, 6.779, 19.455], [-2.585, 6.047, 19.438], [-5.455, 11.815, 19.471], [-10.487, 15.408, 20.478], [-6.893, 14.683, 20.492], [-1.141, 3.168, 20.454], [-4.015, 8.938, 20.473], [-0.424, 8.215, 20.455], [-7.612, 9.648, 20.484], [-10.889, 12.812, 21.287], [-7.292, 12.082, 21.302], [2.794, 4.9, 21.267], [-4.422, 6.346, 21.274], [-0.822, 5.615, 21.268], [-3.692, 11.373, 21.288], [0.494, 1.644, 21.87], [-8.875, 13.882, 21.884], [1.2, 6.691, 21.84], [-5.987, 8.127, 21.881], [-2.401, 7.415, 21.855], [-5.268, 13.154, 21.891], [-8.534, 16.322, 22.691], [-9.29, 11.286, 22.691], [0.834, 4.089, 22.651], [-2.076, 9.856, 22.681], [-2.82, 4.819, 22.65], [-5.659, 10.556, 22.701]]}}, {"contact_face": "(100)", "contact_strains_percent": [5.3, -2.2], "area_angstrom2": 111.9, "formula": "As56In48Si48Ti60", "electron_barrier_eV": -0.26, "hole_barrier_eV": 0.51, "interface_energy_J_per_m2": 0.69, "rough_electron_barriers_at_the_semiconductors_upper_and_lower_faces_from_the_field_in_its_middle_eV": [-0.32, -0.2], "k_mesh": [4, 2, 1], "largest_force_eV_per_angstrom": 0.076, "relaxation_settled": true, "thickest_mixed_layer_angstrom": 0.0, "contact_atoms": 108, "contact_atoms_over_3.6_angstrom_from_the_semiconductors": 71, "structure_from_the_learned_potential": {"lattice_angstrom": [[8.638, 0.0, 0.0], [0.0, 12.957, 0.0], [-0.254, -4.378, 40.936]], "species": ["Ti", "Ti", "Ti", "Ti", "Ti", "Ti", "Si", "Si", "Si", "Si", "Si", "Si", "Si", "Si", "Si", "Si", "Si", "Si", "Ti", "Ti", "Ti", "Ti", "Ti", "Ti", "Ti", "Ti", "Ti", "Ti", "Ti", "Ti", "As", "As", "As", "As", "As", "As", "In", "As", "In", "In", "In", "In", "In", "As", "As", "As", "As", "As", "As", "In", "In", "In", "In", "In", "In", "As", "As", "As", "As", "As", "As", "In", "In", "In", "In", "In", "In", "As", "As", "As", "As", "As", "As", "In", "In", "In", "In", "In", "In", "As", "As", "As", "As", "As", "As", "In", "In", "In", "In", "In", "In", "As", "As", "As", "As", "As", "As", "In", "In", "In", "In", "In", "In", "As", "As", "As", "As", "As", "As", "In", "In", "In", "In", "In", "In", "As", "As", "As", "As", "As", "As", "In", "In", "In", "In", "In", "In", "As", "As", "As", "As", "As", "As", "As", "Ti", "Ti", "Ti", "Ti", "Ti", "Ti", "Ti", "Ti", "Ti", "Ti", "Ti", "Ti", "Si", "Si", "Si", "Si", "Si", "Si", "Si", "Si", "Si", "Si", "Si", "Si", "Ti", "Ti", "Ti", "Ti", "Ti", "Ti", "Ti", "Ti", "Ti", "Ti", "Ti", "Ti", "Si", "Si", "Si", "Si", "Si", "Si", "Si", "Si", "Si", "Si", "Si", "Si", "Ti", "Ti", "Ti", "Ti", "Ti", "Ti", "Ti", "Ti", "Ti", "Ti", "Ti", "Ti", "Si", "Si", "Si", "Si", "Si", "Si", "Si", "Si", "Si", "Si", "Si", "Si", "Ti", "Ti", "Ti", "Ti", "Ti", "Ti"], "cartesian_positions_angstrom": [[1.552, 2.777, -17.419], [1.561, 9.238, -17.42], [4.452, 0.624, -17.42], [7.314, 11.419, -17.414], [4.443, 7.089, -17.408], [7.31, 4.941, -17.398], [3.067, 11.461, -16.604], [0.181, 0.65, -16.59], [3.053, 4.992, -16.583], [5.937, 9.299, -16.585], [5.932, 2.831, -16.575], [0.167, 7.135, -16.568], [0.806, 11.318, -15.951], [3.676, 9.17, -15.934], [3.647, 2.712, -15.933], [0.788, 4.871, -15.905], [6.557, 0.565, -15.859], [6.523, 7.027, -15.841], [5.205, 11.43, -15.225], [2.328, 0.609, -15.219], [8.072, 9.25, -15.22], [8.119, 2.766, -15.215], [2.35, 7.084, -15.188], [5.156, 4.91, -15.169], [2.302, 3.885, -14.144], [8.171, 12.473, -14.151], [2.339, 10.304, -14.143], [5.092, 1.803, -14.113], [8.103, 6.049, -14.083], [5.094, 8.25, -14.035], [6.702, 3.847, -13.466], [6.698, 10.4, -13.46], [0.866, 8.258, -13.459], [3.862, 12.569, -13.442], [0.867, 1.717, -13.372], [3.828, 6.033, -13.297], [1.482, 11.822, -11.959], [3.545, 9.634, -11.939], [1.455, 6.058, -11.774], [6.574, 6.545, -11.692], [2.809, 2.265, -11.476], [5.846, 2.33, -11.278], [5.862, 10.686, -10.982], [2.408, 8.228, -10.229], [6.479, 0.073, -9.965], [6.325, 4.501, -9.893], [2.035, 4.272, -9.895], [2.213, 0.194, -9.863], [6.59, 8.487, -9.813], [0.239, 8.701, -8.526], [8.511, 4.34, -8.381], [4.366, 8.459, -8.391], [0.005, 0.08, -8.391], [4.194, 4.35, -8.363], [4.381, 12.901, -8.329], [4.307, 2.148, -6.878], [4.308, 6.42, -6.785], [4.318, 10.694, -6.906], [-0.027, 2.199, -6.851], [0.037, 6.547, -6.917], [0.037, 10.822, -6.934], [6.478, 10.797, -5.344], [6.478, 2.16, -5.344], [6.478, 6.478, -5.344], [2.16, 10.797, -5.344], [2.16, 2.16, -5.344], [2.16, 6.478, -5.344], [6.478, 0.0, -3.818], [6.478, 4.319, -3.818], [6.478, 8.638, -3.818], [2.16, 0.0, -3.818], [2.16, 4.319, -3.818], [2.16, 8.638, -3.818], [0.0, 8.638, -2.29], [0.0, 0.0, -2.29], [0.0, 4.319, -2.29], [4.319, 8.638, -2.29], [4.319, 0.0, -2.29], [4.319, 4.319, -2.29], [0.0, 10.797, -0.764], [0.0, 2.16, -0.764], [0.0, 6.478, -0.764], [4.319, 10.797, -0.764], [4.319, 2.16, -0.764], [4.319, 6.478, -0.764], [2.16, 6.478, 0.764], [2.16, 10.797, 0.764], [2.16, 2.16, 0.764], [6.478, 6.478, 0.764], [6.478, 10.797, 0.764], [6.478, 2.16, 0.764], [2.16, 8.638, 2.29], [2.16, 0.0, 2.29], [2.16, 4.319, 2.29], [6.478, 8.638, 2.29], [6.478, 0.0, 2.29], [6.478, 4.319, 2.29], [4.319, 4.319, 3.818], [4.319, 8.638, 3.818], [4.319, 0.0, 3.818], [0.0, 4.319, 3.818], [0.0, 8.638, 3.818], [0.0, 0.0, 3.818], [4.319, 6.478, 5.344], [4.319, 10.797, 5.344], [4.319, 2.16, 5.344], [0.0, 6.478, 5.344], [0.0, 10.797, 5.344], [0.0, 2.16, 5.344], [6.493, 2.238, 6.9], [6.504, 6.521, 6.904], [6.461, 10.713, 6.865], [2.143, 2.14, 6.828], [2.14, 6.614, 6.835], [2.177, 10.753, 6.82], [2.102, 4.374, 8.249], [2.086, 12.905, 8.347], [6.488, 12.919, 8.361], [6.812, 4.387, 8.491], [2.104, 8.703, 8.479], [6.358, 8.639, 8.543], [4.407, 4.366, 9.442], [4.28, 12.745, 9.748], [8.606, 12.265, 9.803], [8.547, 9.202, 10.04], [4.134, 8.406, 10.221], [0.467, 4.27, 10.321], [4.079, 2.205, 11.076], [0.564, 7.042, 11.847], [6.504, 2.694, 11.859], [3.572, 5.145, 11.909], [3.519, 11.283, 11.919], [0.67, 0.659, 11.982], [6.405, 9.264, 12.038], [2.087, 9.157, 12.692], [7.877, 11.329, 12.684], [2.101, 2.772, 12.683], [4.919, 7.178, 12.752], [7.812, 4.89, 12.75], [4.857, 0.507, 12.794], [4.934, 3.768, 13.666], [2.039, 6.0, 13.715], [2.072, 12.401, 13.736], [7.825, 8.066, 13.759], [7.765, 1.595, 13.758], [4.954, 10.298, 13.796], [0.542, 10.169, 14.464], [6.265, 5.874, 14.477], [6.326, 12.338, 14.486], [0.525, 3.697, 14.48], [3.401, 8.05, 14.523], [3.372, 1.548, 14.53], [2.811, 3.874, 15.108], [8.553, 5.986, 15.145], [2.8, 10.326, 15.15], [8.584, 12.473, 15.145], [5.654, 1.685, 15.148], [5.686, 8.171, 15.169], [1.291, 8.105, 15.976], [7.05, 3.792, 15.97], [4.172, 5.966, 15.977], [4.187, 12.425, 15.98], [1.284, 1.641, 15.98], [7.08, 10.276, 15.993], [4.168, 9.191, 16.989], [4.156, 2.717, 16.973], [1.293, 11.335, 16.983], [7.052, 7.017, 16.983], [1.296, 4.86, 16.972], [7.054, 0.546, 16.972], [2.808, 7.096, 17.817], [2.807, 0.615, 17.811], [8.572, 9.248, 17.823], [5.686, 4.934, 17.808], [8.562, 2.779, 17.813], [5.694, 11.415, 17.818], [3.407, 11.269, 18.412], [3.403, 4.789, 18.409], [0.524, 0.467, 18.408], [6.287, 9.105, 18.411], [0.527, 6.939, 18.409], [6.278, 2.626, 18.401], [2.041, 9.167, 19.257], [2.036, 2.688, 19.249], [7.798, 11.327, 19.257], [4.92, 7.005, 19.254], [7.794, 4.846, 19.252], [4.917, 0.531, 19.254], [4.92, 10.248, 20.248], [4.919, 3.766, 20.244], [2.035, 12.407, 20.248], [7.8, 8.083, 20.248], [2.039, 5.925, 20.249], [7.793, 1.609, 20.245], [3.411, 8.026, 21.092], [3.404, 1.546, 21.092], [0.525, 10.187, 21.095], [6.288, 5.861, 21.094], [0.525, 3.703, 21.093], [6.284, 12.345, 21.096], [2.811, 10.336, 21.685], [2.813, 3.85, 21.684], [8.564, 12.5, 21.691], [5.695, 8.176, 21.684], [8.569, 6.011, 21.688], [5.69, 1.696, 21.691], [1.294, 8.105, 22.508], [1.288, 1.631, 22.526], [7.048, 10.267, 22.53], [4.177, 5.941, 22.514], [7.05, 3.779, 22.531], [4.17, 12.429, 22.524]]}, "structure_relaxed_in_r2scan": {"lattice_angstrom": [[8.638, 0.0, 0.0], [0.0, 12.957, 0.0], [-0.269, -4.378, 40.897]], "species": ["Ti", "Ti", "Ti", "Ti", "Ti", "Ti", "Si", "Si", "Si", "Si", "Si", "Si", "Si", "Si", "Si", "Si", "Si", "Si", "Ti", "Ti", "Ti", "Ti", "Ti", "Ti", "Ti", "Ti", "Ti", "Ti", "Ti", "Ti", "As", "As", "As", "As", "As", "As", "In", "As", "In", "In", "In", "In", "In", "As", "As", "As", "As", "As", "As", "In", "In", "In", "In", "In", "In", "As", "As", "As", "As", "As", "As", "In", "In", "In", "In", "In", "In", "As", "As", "As", "As", "As", "As", "In", "In", "In", "In", "In", "In", "As", "As", "As", "As", "As", "As", "In", "In", "In", "In", "In", "In", "As", "As", "As", "As", "As", "As", "In", "In", "In", "In", "In", "In", "As", "As", "As", "As", "As", "As", "In", "In", "In", "In", "In", "In", "As", "As", "As", "As", "As", "As", "In", "In", "In", "In", "In", "In", "As", "As", "As", "As", "As", "As", "As", "Ti", "Ti", "Ti", "Ti", "Ti", "Ti", "Ti", "Ti", "Ti", "Ti", "Ti", "Ti", "Si", "Si", "Si", "Si", "Si", "Si", "Si", "Si", "Si", "Si", "Si", "Si", "Ti", "Ti", "Ti", "Ti", "Ti", "Ti", "Ti", "Ti", "Ti", "Ti", "Ti", "Ti", "Si", "Si", "Si", "Si", "Si", "Si", "Si", "Si", "Si", "Si", "Si", "Si", "Ti", "Ti", "Ti", "Ti", "Ti", "Ti", "Ti", "Ti", "Ti", "Ti", "Ti", "Ti", "Si", "Si", "Si", "Si", "Si", "Si", "Si", "Si", "Si", "Si", "Si", "Si", "Ti", "Ti", "Ti", "Ti", "Ti", "Ti"], "cartesian_positions_angstrom": [[1.557, 2.773, -17.414], [1.568, 9.232, -17.424], [4.452, 0.619, -17.421], [7.32, 11.416, -17.418], [4.442, 7.088, -17.413], [7.315, 4.934, -17.399], [3.07, 11.454, -16.626], [0.2, 0.641, -16.61], [3.052, 4.988, -16.61], [5.939, 9.29, -16.601], [5.943, 2.823, -16.603], [0.168, 7.125, -16.584], [0.812, 11.304, -15.974], [3.682, 9.162, -15.954], [3.655, 2.706, -15.958], [0.787, 4.866, -15.924], [6.575, 0.544, -15.909], [6.533, 7.014, -15.854], [5.208, 11.437, -15.224], [2.36, 0.612, -15.217], [8.085, 9.251, -15.228], [8.142, 2.757, -15.226], [2.365, 7.09, -15.2], [5.157, 4.899, -15.186], [2.307, 3.897, -14.17], [8.193, 12.5, -14.171], [2.348, 10.297, -14.165], [5.136, 1.766, -14.188], [8.11, 6.036, -14.086], [5.099, 8.256, -14.05], [6.691, 3.817, -13.468], [6.729, 10.426, -13.458], [0.874, 8.259, -13.463], [3.902, 12.588, -13.412], [0.883, 1.729, -13.344], [3.836, 6.027, -13.29], [1.517, 11.806, -11.979], [3.538, 9.611, -11.936], [1.421, 5.978, -11.844], [6.563, 6.569, -11.716], [2.751, 2.262, -11.402], [5.742, 2.416, -11.288], [5.843, 10.688, -11.005], [2.421, 8.175, -10.226], [6.437, 0.11, -10.007], [6.331, 4.534, -9.865], [2.038, 4.31, -9.85], [2.182, 0.165, -9.842], [6.601, 8.504, -9.803], [0.266, 8.712, -8.549], [8.518, 4.34, -8.368], [4.368, 8.473, -8.413], [-0.04, 0.085, -8.416], [4.2, 4.373, -8.345], [4.364, 12.914, -8.343], [4.308, 2.156, -6.866], [4.309, 6.451, -6.773], [4.318, 10.704, -6.9], [-0.028, 2.193, -6.841], [0.032, 6.558, -6.906], [0.026, 10.829, -6.927], [6.478, 10.797, -5.344], [6.478, 2.16, -5.344], [6.478, 6.478, -5.344], [2.16, 10.797, -5.344], [2.16, 2.16, -5.344], [2.16, 6.478, -5.344], [6.478, 0.0, -3.818], [6.478, 4.319, -3.818], [6.478, 8.638, -3.818], [2.16, 0.0, -3.818], [2.16, 4.319, -3.818], [2.16, 8.638, -3.818], [0.0, 8.638, -2.29], [0.0, 0.0, -2.29], [0.0, 4.319, -2.29], [4.319, 8.638, -2.29], [4.319, 0.0, -2.29], [4.319, 4.319, -2.29], [0.0, 10.797, -0.764], [0.0, 2.16, -0.764], [0.0, 6.478, -0.764], [4.319, 10.797, -0.764], [4.319, 2.16, -0.764], [4.319, 6.478, -0.764], [2.16, 6.478, 0.764], [2.16, 10.797, 0.764], [2.16, 2.16, 0.764], [6.478, 6.478, 0.764], [6.478, 10.797, 0.764], [6.478, 2.16, 0.764], [2.16, 8.638, 2.29], [2.16, 0.0, 2.29], [2.16, 4.319, 2.29], [6.478, 8.638, 2.29], [6.478, 0.0, 2.29], [6.478, 4.319, 2.29], [4.319, 4.319, 3.818], [4.319, 8.638, 3.818], [4.319, 0.0, 3.818], [0.0, 4.319, 3.818], [0.0, 8.638, 3.818], [0.0, 0.0, 3.818], [4.319, 6.478, 5.344], [4.319, 10.797, 5.344], [4.319, 2.16, 5.344], [0.0, 6.478, 5.344], [0.0, 10.797, 5.344], [0.0, 2.16, 5.344], [6.497, 2.229, 6.93], [6.5, 6.531, 6.912], [6.457, 10.71, 6.887], [2.145, 2.142, 6.838], [2.143, 6.611, 6.842], [2.18, 10.74, 6.83], [2.105, 4.371, 8.244], [2.119, 12.906, 8.335], [6.513, 12.908, 8.404], [6.812, 4.397, 8.486], [2.084, 8.691, 8.465], [6.337, 8.637, 8.547], [4.409, 4.331, 9.466], [4.287, 12.755, 9.803], [8.675, 12.227, 9.834], [8.538, 9.182, 10.06], [4.093, 8.469, 10.256], [0.483, 4.246, 10.344], [4.03, 2.229, 11.116], [0.568, 7.056, 11.852], [6.568, 2.734, 11.866], [3.614, 5.187, 11.904], [3.525, 11.255, 11.917], [0.671, 0.652, 12.002], [6.417, 9.282, 12.055], [2.08, 9.156, 12.729], [7.892, 11.337, 12.717], [2.085, 2.758, 12.718], [4.952, 7.215, 12.772], [7.806, 4.899, 12.78], [4.844, 0.522, 12.809], [4.952, 3.754, 13.671], [2.054, 6.004, 13.736], [2.083, 12.393, 13.766], [7.832, 8.069, 13.807], [7.771, 1.597, 13.787], [4.964, 10.289, 13.85], [0.541, 10.167, 14.509], [6.262, 5.87, 14.517], [6.319, 12.343, 14.512], [0.524, 3.697, 14.513], [3.409, 8.047, 14.557], [3.37, 1.535, 14.565], [2.812, 3.867, 15.129], [8.548, 5.98, 15.178], [2.796, 10.318, 15.191], [8.577, 12.471, 15.18], [5.649, 1.687, 15.176], [5.689, 8.171, 15.213], [1.29, 8.1, 15.989], [7.048, 3.79, 15.985], [4.165, 5.96, 15.994], [4.185, 12.418, 16.002], [1.287, 1.644, 15.994], [7.07, 10.286, 16.009], [4.167, 9.185, 17.026], [4.154, 2.712, 17.004], [1.293, 11.337, 17.014], [7.046, 7.008, 17.016], [1.297, 4.857, 16.997], [7.042, 0.541, 17.004], [2.803, 7.09, 17.826], [2.802, 0.61, 17.822], [8.567, 9.245, 17.826], [5.68, 4.927, 17.815], [8.558, 2.774, 17.817], [5.686, 11.409, 17.832], [3.409, 11.266, 18.421], [3.407, 4.786, 18.414], [0.526, 0.468, 18.41], [6.294, 9.102, 18.418], [0.53, 6.938, 18.414], [6.282, 2.624, 18.406], [2.043, 9.168, 19.232], [2.04, 2.689, 19.225], [7.802, 11.328, 19.233], [4.925, 7.005, 19.23], [7.798, 4.844, 19.224], [4.922, 0.533, 19.232], [4.925, 10.25, 20.25], [4.924, 3.767, 20.246], [2.037, 12.41, 20.249], [7.808, 8.086, 20.251], [2.043, 5.927, 20.248], [7.797, 1.613, 20.245], [3.412, 8.025, 21.058], [3.404, 1.546, 21.062], [0.528, 10.186, 21.065], [6.292, 5.858, 21.064], [0.525, 3.704, 21.061], [6.289, 12.346, 21.067], [2.805, 10.33, 21.655], [2.806, 3.848, 21.65], [8.559, 12.496, 21.661], [5.687, 8.168, 21.653], [8.564, 6.005, 21.659], [5.682, 1.69, 21.664], [1.297, 8.098, 22.452], [1.284, 1.634, 22.469], [7.048, 10.261, 22.47], [4.173, 5.941, 22.457], [7.043, 3.771, 22.48], [4.167, 12.427, 22.465]]}}, {"contact_face": "(001)", "contact_strains_percent": [5.0, -6.0], "area_angstrom2": 93.3, "formula": "As46In40Si46Ti53", "electron_barrier_eV": -0.36, "hole_barrier_eV": 0.61, "interface_energy_J_per_m2": 0.99, "k_mesh": [4, 4, 1], "largest_force_eV_per_angstrom": 0.082, "relaxation_settled": true, "thickest_mixed_layer_angstrom": 0.9, "contact_atoms": 99, "contact_atoms_over_3.6_angstrom_from_the_semiconductors": 67, "structure_from_the_learned_potential": {"lattice_angstrom": [[4.319, 8.638, 0.0], [-8.638, 4.319, 0.0], [-0.691, 3.219, 41.509]], "species": ["Si", "Si", "Ti", "Si", "Ti", "Si", "Ti", "Ti", "Ti", "Ti", "Ti", "Si", "Ti", "Si", "Si", "As", "Si", "Ti", "Ti", "Ti", "As", "Ti", "As", "As", "As", "In", "In", "In", "In", "In", "As", "As", "As", "As", "As", "In", "In", "In", "In", "In", "As", "As", "As", "As", "As", "In", "In", "In", "In", "In", "As", "As", "As", "As", "As", "In", "In", "In", "In", "In", "As", "As", "As", "As", "As", "In", "In", "In", "In", "In", "As", "As", "As", "As", "As", "In", "In", "In", "In", "In", "As", "As", "As", "As", "As", "In", "In", "In", "In", "In", "As", "As", "As", "As", "As", "In", "In", "In", "In", "In", "As", "Ti", "As", "As", "As", "As", "As", "Si", "Si", "Ti", "Ti", "Ti", "Ti", "Ti", "Si", "Ti", "Ti", "Si", "Ti", "Si", "Si", "Si", "Si", "Si", "Si", "Ti", "Ti", "Ti", "Ti", "Ti", "Ti", "Ti", "Ti", "Si", "Si", "Si", "Si", "Si", "Si", "Si", "Si", "Ti", "Ti", "Ti", "Ti", "Ti", "Ti", "Ti", "Ti", "Si", "Si", "Si", "Si", "Si", "Si", "Si", "Si", "Ti", "Ti", "Ti", "Ti", "Ti", "Ti", "Ti", "Ti", "Si", "Si", "Si", "Si", "Si", "Si", "Si", "Si", "Ti", "Ti", "Ti", "Ti", "Ti", "Ti", "Ti", "Ti", "Si", "Si", "Si", "Si"], "cartesian_positions_angstrom": [[-1.301, 2.603, -16.218], [-0.214, 10.158, -16.226], [-2.443, 11.349, -16.211], [-6.494, 8.082, -16.156], [-3.51, 3.852, -16.163], [-3.61, 9.006, -16.127], [2.95, 6.129, -16.155], [-0.239, 4.928, -16.101], [0.526, 7.775, -14.934], [-5.811, 5.736, -14.846], [-0.468, 0.294, -14.828], [0.594, 2.66, -14.796], [-2.727, 6.714, -14.762], [-1.711, 9.055, -14.728], [-2.733, 1.429, -14.676], [-7.008, 3.729, -13.855], [2.592, 7.028, -13.774], [-1.605, 3.555, -13.746], [-4.858, 2.445, -13.734], [-3.852, 10.119, -13.712], [-3.825, 4.671, -13.71], [1.701, 4.66, -13.688], [-0.545, 5.901, -13.553], [-4.695, 7.64, -13.231], [-0.227, 1.838, -12.578], [-2.496, 6.567, -11.525], [-3.073, 2.042, -11.455], [-6.451, 6.453, -11.332], [-2.109, 10.663, -11.294], [-5.317, 10.789, -11.223], [-2.252, 4.298, -10.102], [2.221, 8.618, -10.014], [2.119, 4.394, -9.983], [-6.421, 4.279, -9.865], [-2.115, 8.512, -9.788], [-0.092, 4.35, -8.5], [0.001, 0.105, -8.381], [0.122, 8.52, -8.366], [-4.36, 8.613, -8.354], [-4.259, 4.319, -8.359], [0.017, 10.749, -6.904], [-4.323, 6.462, -6.846], [-4.324, 10.836, -6.909], [-0.005, 2.246, -6.886], [0.001, 6.402, -6.854], [2.16, 6.478, -5.344], [-2.16, 2.16, -5.344], [-2.16, 6.478, -5.344], [-2.16, 10.797, -5.344], [-6.478, 6.478, -5.344], [2.16, 8.638, -3.818], [-2.16, 4.319, -3.818], [-2.16, 8.638, -3.818], [-6.478, 4.319, -3.818], [2.16, 4.319, -3.818], [-4.319, 8.638, -2.29], [0.0, 0.0, -2.29], [0.0, 4.319, -2.29], [0.0, 8.638, -2.29], [-4.319, 4.319, -2.29], [-4.319, 10.797, -0.764], [0.0, 2.16, -0.764], [0.0, 6.478, -0.764], [-4.319, 2.16, -0.764], [-4.319, 6.478, -0.764], [-2.16, 6.478, 0.764], [-2.16, 10.797, 0.764], [-6.478, 6.478, 0.764], [2.16, 6.478, 0.764], [-2.16, 2.16, 0.764], [-2.16, 8.638, 2.29], [-6.478, 4.319, 2.29], [2.16, 4.319, 2.29], [2.16, 8.638, 2.29], [-2.16, 4.319, 2.29], [0.0, 4.319, 3.818], [0.0, 8.638, 3.818], [-4.319, 4.319, 3.818], [-4.319, 8.638, 3.818], [4.319, 8.638, 3.818], [0.0, 6.478, 5.344], [-4.319, 2.16, 5.344], [-4.319, 6.478, 5.344], [-4.319, 10.797, 5.344], [0.0, 2.16, 5.344], [-6.467, 6.515, 6.858], [2.157, 6.516, 6.901], [-2.151, 2.096, 6.813], [-2.163, 6.516, 6.887], [-2.176, 10.73, 6.832], [-6.444, 4.293, 8.261], [-2.323, 4.258, 8.294], [2.112, 8.674, 8.468], [-6.436, 8.669, 8.505], [-2.075, 8.662, 8.539], [-0.178, 4.115, 9.671], [0.086, 0.164, 9.788], [-4.462, 3.506, 9.838], [-4.185, 8.881, 10.084], [0.064, 9.303, 10.135], [0.805, 2.218, 11.473], [1.996, 4.633, 11.641], [3.1, 6.914, 11.695], [-0.243, 5.89, 11.742], [-3.494, 4.955, 11.826], [-6.593, 3.508, 11.868], [-2.316, 1.642, 12.609], [-1.294, 9.154, 12.68], [-4.52, 8.045, 12.734], [-5.653, 5.711, 12.833], [-0.106, 0.224, 12.851], [0.974, 7.81, 12.854], [-2.264, 6.755, 12.946], [-3.059, 3.835, 14.092], [-6.465, 7.949, 14.115], [-5.3, 10.295, 14.133], [0.086, 5.032, 14.155], [-0.731, 2.624, 14.163], [-2.025, 11.375, 14.164], [0.192, 10.132, 14.208], [-3.062, 9.077, 14.238], [-5.217, 4.774, 15.199], [-4.139, 12.316, 15.236], [1.265, 6.965, 15.236], [-2.019, 5.858, 15.276], [2.312, 9.296, 15.358], [-0.96, 8.166, 15.36], [-4.256, 7.132, 15.366], [-7.436, 5.997, 15.425], [2.047, 4.543, 16.584], [-1.208, 3.464, 16.613], [-3.352, 9.946, 16.634], [-4.422, 2.366, 16.608], [-0.169, 5.813, 16.728], [-3.431, 4.713, 16.732], [3.071, 6.882, 16.736], [-6.634, 3.643, 16.728], [0.901, 2.578, 17.765], [-2.325, 1.478, 17.755], [-4.496, 7.969, 17.761], [-1.252, 9.033, 17.756], [-5.52, 5.639, 17.86], [-0.104, 0.232, 17.867], [-2.284, 6.704, 17.874], [0.97, 7.792, 17.87], [0.111, 4.953, 19.122], [-3.128, 3.868, 19.123], [-5.283, 10.35, 19.127], [-2.045, 11.423, 19.123], [-6.309, 8.023, 19.245], [-0.915, 2.62, 19.245], [-3.068, 9.095, 19.249], [0.172, 10.172, 19.239], [-5.232, 4.775, 20.253], [-4.146, 12.338, 20.261], [-1.988, 5.856, 20.263], [1.25, 6.939, 20.259], [-7.444, 6.029, 20.372], [2.273, 9.269, 20.382], [-4.207, 7.106, 20.381], [-0.966, 8.187, 20.378], [2.05, 4.557, 21.639], [-1.193, 3.487, 21.63], [-3.36, 9.95, 21.643], [-4.44, 2.386, 21.632], [-0.167, 5.813, 21.75], [-3.417, 4.723, 21.74], [3.065, 6.893, 21.742], [-6.652, 3.643, 21.748], [0.906, 2.567, 22.75], [-2.321, 1.502, 22.768], [-4.484, 7.959, 22.776], [-1.268, 9.029, 22.766], [-5.517, 5.622, 22.883], [-0.109, 0.222, 22.91], [-2.266, 6.695, 22.894], [0.971, 7.796, 22.902], [0.147, 5.003, 24.156], [-3.135, 3.856, 24.125], [-5.267, 10.293, 24.088], [-2.091, 11.426, 24.155], [-6.312, 7.995, 24.267], [-0.898, 2.665, 24.254], [-3.059, 9.079, 24.301], [0.15, 10.171, 24.222]]}, "structure_relaxed_in_r2scan": {"lattice_angstrom": [[4.319, 8.638, 0.0], [-8.638, 4.319, 0.0], [-0.699, 3.243, 41.523]], "species": ["Si", "Si", "Ti", "Si", "Ti", "Si", "Ti", "Ti", "Ti", "Ti", "Ti", "Si", "Ti", "Si", "Si", "As", "Si", "Ti", "Ti", "Ti", "As", "Ti", "As", "As", "As", "In", "In", "In", "In", "In", "As", "As", "As", "As", "As", "In", "In", "In", "In", "In", "As", "As", "As", "As", "As", "In", "In", "In", "In", "In", "As", "As", "As", "As", "As", "In", "In", "In", "In", "In", "As", "As", "As", "As", "As", "In", "In", "In", "In", "In", "As", "As", "As", "As", "As", "In", "In", "In", "In", "In", "As", "As", "As", "As", "As", "In", "In", "In", "In", "In", "As", "As", "As", "As", "As", "In", "In", "In", "In", "In", "As", "Ti", "As", "As", "As", "As", "As", "Si", "Si", "Ti", "Ti", "Ti", "Ti", "Ti", "Si", "Ti", "Ti", "Si", "Ti", "Si", "Si", "Si", "Si", "Si", "Si", "Ti", "Ti", "Ti", "Ti", "Ti", "Ti", "Ti", "Ti", "Si", "Si", "Si", "Si", "Si", "Si", "Si", "Si", "Ti", "Ti", "Ti", "Ti", "Ti", "Ti", "Ti", "Ti", "Si", "Si", "Si", "Si", "Si", "Si", "Si", "Si", "Ti", "Ti", "Ti", "Ti", "Ti", "Ti", "Ti", "Ti", "Si", "Si", "Si", "Si", "Si", "Si", "Si", "Si", "Ti", "Ti", "Ti", "Ti", "Ti", "Ti", "Ti", "Ti", "Si", "Si", "Si", "Si"], "cartesian_positions_angstrom": [[-1.308, 2.604, -16.243], [-0.233, 10.139, -16.251], [-2.457, 11.316, -16.195], [-6.432, 8.068, -16.125], [-3.514, 3.834, -16.14], [-3.643, 8.972, -16.102], [2.927, 6.148, -16.137], [-0.206, 4.911, -16.097], [0.526, 7.779, -14.949], [-5.802, 5.736, -14.849], [-0.478, 0.307, -14.841], [0.595, 2.677, -14.831], [-2.725, 6.693, -14.824], [-1.721, 9.056, -14.713], [-2.755, 1.467, -14.722], [-7.02, 3.744, -13.857], [2.593, 7.02, -13.764], [-1.609, 3.561, -13.759], [-4.877, 2.47, -13.725], [-3.859, 10.139, -13.706], [-3.819, 4.687, -13.663], [1.673, 4.674, -13.687], [-0.567, 5.93, -13.544], [-4.703, 7.622, -13.224], [-0.2, 1.876, -12.579], [-2.468, 6.537, -11.522], [-3.058, 2.011, -11.506], [-6.407, 6.466, -11.321], [-2.154, 10.668, -11.314], [-5.315, 10.81, -11.238], [-2.248, 4.263, -10.094], [2.209, 8.614, -10.0], [2.125, 4.413, -9.973], [-6.422, 4.283, -9.854], [-2.131, 8.519, -9.792], [-0.091, 4.355, -8.508], [-0.004, 0.118, -8.39], [0.103, 8.52, -8.378], [-4.366, 8.61, -8.359], [-4.255, 4.313, -8.366], [0.016, 10.746, -6.893], [-4.324, 6.461, -6.838], [-4.323, 10.839, -6.902], [-0.003, 2.252, -6.873], [-0.001, 6.41, -6.845], [2.16, 6.478, -5.344], [-2.16, 2.16, -5.344], [-2.16, 6.478, -5.344], [-2.16, 10.797, -5.344], [-6.478, 6.478, -5.344], [2.16, 8.638, -3.818], [-2.16, 4.319, -3.818], [-2.16, 8.638, -3.818], [-6.478, 4.319, -3.818], [2.16, 4.319, -3.818], [-4.319, 8.638, -2.29], [0.0, 0.0, -2.29], [0.0, 4.319, -2.29], [0.0, 8.638, -2.29], [-4.319, 4.319, -2.29], [-4.319, 10.797, -0.764], [0.0, 2.16, -0.764], [0.0, 6.478, -0.764], [-4.319, 2.16, -0.764], [-4.319, 6.478, -0.764], [-2.16, 6.478, 0.764], [-2.16, 10.797, 0.764], [-6.478, 6.478, 0.764], [2.16, 6.478, 0.764], [-2.16, 2.16, 0.764], [-2.16, 8.638, 2.29], [-6.478, 4.319, 2.29], [2.16, 4.319, 2.29], [2.16, 8.638, 2.29], [-2.16, 4.319, 2.29], [0.0, 4.319, 3.818], [0.0, 8.638, 3.818], [-4.319, 4.319, 3.818], [-4.319, 8.638, 3.818], [4.319, 8.638, 3.818], [0.0, 6.478, 5.344], [-4.319, 2.16, 5.344], [-4.319, 6.478, 5.344], [-4.319, 10.797, 5.344], [0.0, 2.16, 5.344], [-6.467, 6.495, 6.868], [2.156, 6.524, 6.898], [-2.148, 2.102, 6.826], [-2.16, 6.498, 6.899], [-2.174, 10.726, 6.852], [-6.415, 4.282, 8.273], [-2.306, 4.258, 8.304], [2.119, 8.668, 8.455], [-6.435, 8.673, 8.443], [-2.08, 8.637, 8.53], [-0.149, 4.118, 9.684], [0.092, 0.091, 9.787], [-4.43, 3.472, 9.862], [-4.232, 8.851, 10.048], [0.06, 9.26, 10.15], [0.874, 2.152, 11.371], [1.981, 4.622, 11.684], [3.076, 6.936, 11.701], [-0.25, 5.915, 11.718], [-3.502, 4.949, 11.829], [-6.566, 3.497, 11.856], [-2.309, 1.665, 12.631], [-1.315, 9.211, 12.669], [-4.535, 8.082, 12.756], [-5.658, 5.732, 12.821], [-0.084, 0.22, 12.887], [0.966, 7.821, 12.886], [-2.268, 6.756, 12.964], [-3.036, 3.849, 14.117], [-6.482, 7.937, 14.116], [-5.316, 10.285, 14.133], [0.098, 5.062, 14.149], [-0.714, 2.652, 14.154], [-2.034, 11.384, 14.179], [0.189, 10.155, 14.204], [-3.07, 9.088, 14.237], [-5.215, 4.774, 15.203], [-4.15, 12.302, 15.251], [1.265, 6.98, 15.262], [-2.021, 5.873, 15.286], [2.305, 9.321, 15.366], [-0.964, 8.182, 15.373], [-4.266, 7.139, 15.392], [-7.447, 5.997, 15.441], [2.04, 4.546, 16.602], [-1.216, 3.47, 16.63], [-3.358, 9.944, 16.654], [-4.421, 2.372, 16.619], [-0.176, 5.827, 16.74], [-3.434, 4.726, 16.747], [3.064, 6.886, 16.757], [-6.641, 3.649, 16.742], [0.895, 2.582, 17.774], [-2.326, 1.484, 17.769], [-4.503, 7.973, 17.776], [-1.254, 9.038, 17.765], [-5.525, 5.638, 17.881], [-0.104, 0.23, 17.889], [-2.29, 6.71, 17.888], [0.97, 7.796, 17.895], [0.105, 4.963, 19.125], [-3.134, 3.872, 19.126], [-5.284, 10.348, 19.139], [-2.051, 11.425, 19.131], [-6.317, 8.02, 19.253], [-0.914, 2.622, 19.256], [-3.067, 9.088, 19.257], [0.17, 10.169, 19.245], [-5.236, 4.772, 20.266], [-4.149, 12.334, 20.277], [-1.993, 5.853, 20.276], [1.252, 6.937, 20.274], [-7.449, 6.028, 20.382], [2.267, 9.281, 20.4], [-4.216, 7.111, 20.393], [-0.967, 8.189, 20.395], [2.05, 4.549, 21.648], [-1.196, 3.491, 21.642], [-3.359, 9.94, 21.646], [-4.441, 2.387, 21.634], [-0.168, 5.815, 21.757], [-3.423, 4.728, 21.754], [3.064, 6.892, 21.754], [-6.658, 3.641, 21.762], [0.898, 2.567, 22.755], [-2.328, 1.512, 22.785], [-4.493, 7.952, 22.792], [-1.26, 9.033, 22.771], [-5.532, 5.627, 22.888], [-0.114, 0.224, 22.922], [-2.264, 6.705, 22.89], [0.971, 7.797, 22.919], [0.144, 5.03, 24.17], [-3.139, 3.87, 24.147], [-5.256, 10.282, 24.085], [-2.113, 11.43, 24.176], [-6.325, 7.985, 24.276], [-0.899, 2.679, 24.264], [-3.046, 9.062, 24.294], [0.138, 10.187, 24.225]]}}], "notes_on_the_results": {"notes": ["in cells 1, 2 and 3 the two interfaces together are rich in the semiconductor's anions, as the search could choose among a face's endings and add atoms; a real contact with fewer to draw on could have another barrier", "at electron barriers under 0.11 eV the Fermi level is inside r²SCAN's own conduction band, whose electrons may hold the barrier up", "the search could add or remove atoms at the chemical potentials given, as if from a reservoir, and the interface energy includes what that gained; had the two crystals been their only source, with pure elements left over, the same cells would give 1.63 J/m², or less if those elements reacted in turn"]}, "run_times": ["structure search with the learned potential PET-MAD, 5 runs (66 to 214 atoms): 416 to 1,643 s each on 16 vCPUs (AMD EPYC, Intel Xeon).", "r²SCAN relaxation in our DFT code, 2 runs (212 to 214 atoms): 190 to 367 s each on 60 vCPUs (AMD EPYC).", "r²SCAN single point in our DFT code (214 atoms): 462 s on 60 vCPUs (AMD EPYC).", "r²SCAN single point in our DFT code, 2 runs (185 to 212 atoms): 195 to 220 s each on 60 vCPUs (AMD EPYC).", "r²SCAN relaxation in our DFT code (185 atoms): 287 s on 16 vCPUs (AMD EPYC)."]}